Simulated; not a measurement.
{"formula": "SrIrIn5", "space_group": "P4/mmm", "property": "optical response and colour of a metal", "method": {"name": "r²SCAN", "program": "dft", "known_error": "In our tests on 21 metals, its reflectance near 633 nm missed the measured one by 4 percentage points in the median, but by 19 to 28 in copper, TiN and AuAl₂, and in an earlier test by 38 in VN."}, "notes": ["The spectrum is that of independent particles, without local fields or spin–orbit coupling. The free electrons' damping isn't calculated, but taken as 0.1 eV. The transitions between bands are smeared by 0.1 eV, and their lifetimes, which would smooth peaks and dips, are left out.", "A reflectance is a flat surface's at normal incidence, and the colour is that of its mirror reflection in daylight. They and ε are means over polarisations. The film is free-standing and has that mean ε, and the sunlight is AM1.5G. The sphere is far smaller than the wavelength, and a value for a range is a mean over photon energy.", "The lowest plasmon is taken as the first energy at which ε₁ rises through zero with an ε₂ under 2, or under 5 if that zero is sharp. The strongest peak of energy loss can lie far higher. Over 8 eV ε₁ often grazes zero, so the plasmon can be many eV wide, and another zero could have counted. Its energy hasn't been tested against measurement."], "values": {"unscreened_plasma_energy_of_free_electrons_eV": 4.83, "least_unscreened_plasma_energy_over_polarisations_eV": 4.53, "polarisation_of_plasmon_and_onset": "none, as they are those of the mean ε", "lowest_plasmon_eV": 11.76, "interband_onset_eV": null, "reflectance_percent": {"450 nm": 61, "550 nm": 63, "633 nm": 62, "650 nm": 63}, "permittivity_at_633_nm": {"ε1": -7.0, "ε2": 22}, "interband_ε2": {"0.5 eV": 28, "0.75 eV": 29, "1 eV": 36, "1.25 eV": 40, "1.5 eV": 34, "2 eV": 22, "3 eV": 10, "5 eV": 6.1}, "plasmonic_quality_−ε1/ε2_at_633_nm": 0.32, "colour_CIELAB": {"L*": 83, "a*": 0, "b*": 2, "C*": 2}, "sunlight_absorbed_by_an_opaque_piece_percent": 36, "daylight_through_a_10_nm_film_percent": 21, "width_of_hyperbolic_range_eV": 0.0, "absorption_of_a_small_sphere_in_water_um2_per_um3": {"400 to 700 nm": 17, "700 to 1350 nm": 4.0}, "mean_interband_ε2_from_800_to_2500_nm": 34}, "structure": {"cell": {"a": 4.728, "c": 7.658}, "sites": [["Sr", "1a", 0, 0, 0], ["Ir", "1b", 0, 0, 0.5], ["In", "1c", 0.5, 0.5, 0], ["In", "4i", 0, 0.5, 0.3078]], "relaxed_in": "r²SCAN", "starting_structure": "a calculated one from the Alexandria database"}, "ground_state": {"method": "r²SCAN", "program": "dft", "energy_above_hull_meV_per_atom": 28, "magnetic_order": "none"}, "notes_on_the_results": {"notes": ["The free electrons' plasma energy is 4.83 eV (5.0 across c and 4.5 along c). The mean ε₁ first rises through zero at 0.89 eV, but with an ε₂ of 36 that is too damped to count as a plasmon. The lowest zero that is sharp, or has little loss, is the plasmon at 11.76 eV.", "Up to 8 eV, the mean ε₂ of the transitions between bands has a local peak of 40 at 1.2 eV. It is already over 1 at 0.3 eV, the lowest energy that is looked at, so no onset is given. A clear window, in which it stays under 1 just above the plasmon, is looked for only where the plasmon lies under 5 eV.", "At 633 nm, depending on the polarisation, it reflects 64% across c and 59% along c, a contrast of 6 points by the unrounded values.", "The absorption of a small sphere of it in water has no strong, clear peak between 0.5 and 5 eV, but rises to 88 μm² per μm³ by 5 eV. The sphere's plasmon needs ε₁ near −3.5 and a small ε₂.", "From 0.78 eV to 1.33 eV, ε₁ is negative for one polarisation and positive for another. But to count as hyperbolic it has to be larger in size than ε₂ in both, and no such range is 0.05 eV wide. Within that stretch it comes nearest at 0.85 eV, where ε is −7.0 + 36i across c and 6.9 + 33i along c."]}, "run_times": {"this_property": ["r²SCAN single point with independent-particle optics (7 atoms, 384 k-points, 192-point k-mesh for the optics, 106 bands, k·p interpolation between the k-points): 85 s on 4 vCPUs (AMD EPYC)."]}}